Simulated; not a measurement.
{"formula": "Mg3CoCl8", "space_group": "R-3m", "property": "one free layer's structure and bands, and the energy to peel it off the crystal", "method": {"name": "r²SCAN+U+rVV10 (U = 2.3 eV on Co), with HSE06 for the gap that is marked so", "program": "dft", "known_error": "Layers with moments or a Hubbard U are all but untested against measurement, and in our tests of r²SCAN+rVV10 on others its exfoliation energies lay within the wide scatter of measurements for three crystals and 35% under the one measurement for a fourth, the gaps of 11 monolayers were on average a fifth narrower than tunnelling spectra give on a substrate (which itself narrows them), and the ionisation energies of three dichalcogenides were within 0.15 eV of the usual values on a substrate, so that with the narrow gaps their affinities came out 0.4 to 0.6 eV too large, while wide-gap BN's ionisation energy was 1.5 eV too small. Those tests were all without HSE06."}, "notes": ["The gap is called direct or indirect in the zone of the layer's magnetic cell.", "The layer's gap and levels depend on the Hubbard U, and on the program: in our tests on three such layers, two programs' gaps differed by 0.03 to 0.5 eV.", "The layer's values leave out spin–orbit coupling.", "The free layer keeps the order of spins that it has within the crystal, and no other was tried.", "The shortest contact between the crystal's layers is Cl–Cl.", "The layer was relaxed with about 14 Å of vacuum between its images, keeping its symmetry, and wasn't tested for distortions or unstable vibrations. Its cell is converged to about 0.3% by its stress, with any steps made between relaxations in fixed cells.", "The space group and the ground state are the bulk crystal's, as are the sizes of the errors in the later notes, though their warnings about the method hold for the layer too.", "The remaining notes are on the crystal's structure and ground state.", "In our tests on five chlorides and bromides, the gap in r²SCAN with a U was up to 1.5 eV too narrow.", "r²SCAN+U+rVV10 can choose the wrong magnetic order, or give one to a crystal that really has none."], "caution": "Some of these results are doubtful; see the notes after them.", "values": {"exfoliation_energy_meV_per_Å2": 11.7, "exfoliation_energy_meV_per_atom": 44, "layer_band_gap_eV": 3.43, "layer_gap_is_direct": true, "layer_valence_top_at": "Γ", "layer_conduction_bottom_at": "Γ", "layer_band_gap_hse06_eV": 4.51, "layer_ionisation_energy_eV": 8.01, "layer_electron_affinity_eV": 4.58, "layer_magnetic_order": "antiferromagnetic", "layer_thickness_between_outermost_nuclei_Å": 2.75, "layer_strain_when_freed_percent": 0.0, "layer_spacing_in_the_crystal_Å": 5.82, "shortest_contact_between_layers_Å": 3.71}, "structure": {"free_layer": {"layer_group_in_its_standard_setting": "p-3m1", "cell": {"a": 7.21, "b": 12.486, "gamma": 90.0}, "columns": ["element", "x", "y", "height_Å", "moment_within_its_sphere_μB"], "atoms": [["Mg", 0.0, 0.5, 0.0, 0.0], ["Mg", 0.25, 0.25, 0.0, 0.0], ["Mg", 0.25, 0.75, 0.0, 0.0], ["Mg", 0.5, 0.0, 0.0, 0.0], ["Mg", 0.75, 0.25, 0.0, 0.0], ["Mg", 0.75, 0.75, 0.0, 0.0], ["Co", 0.0, 0.0, 0.0, 2.68], ["Co", 0.5, 0.5, 0.0, -2.68], ["Cl", 0.0, 0.6667, -1.375, 0.0], ["Cl", 0.5, 0.1667, -1.375, 0.0], ["Cl", 0.0, 0.1647, -1.358, 0.03], ["Cl", 0.2471, 0.9176, -1.358, 0.04], ["Cl", 0.2529, 0.4176, -1.358, -0.04], ["Cl", 0.5, 0.6647, -1.358, -0.03], ["Cl", 0.7471, 0.4176, -1.358, -0.04], ["Cl", 0.7529, 0.9176, -1.358, 0.04], ["Cl", 0.0, 0.8353, 1.358, 0.03], ["Cl", 0.2471, 0.0824, 1.358, 0.04], ["Cl", 0.2529, 0.5824, 1.358, -0.04], ["Cl", 0.5, 0.3352, 1.358, -0.03], ["Cl", 0.7471, 0.5824, 1.358, -0.04], ["Cl", 0.7529, 0.0824, 1.358, 0.04], ["Cl", 0.0, 0.3333, 1.375, 0.0], ["Cl", 0.5, 0.8333, 1.375, 0.0]], "relaxed_in": "r²SCAN+U+rVV10 (U = 2.3 eV on Co)"}, "bulk_crystal": {"cell": {"a": 7.209, "c": 17.446}, "sites": [["Mg", "9d", 0.5, 0, 0.5], ["Co", "3b", 0, 0, 0.5], ["Cl", "6c", 0, 0, 0.2452], ["Cl", "18h", 0.1647, 0.8353, 0.5777]], "relaxed_in": "r²SCAN+U+rVV10 (U = 2.3 eV on Co)", "starting_structure": "a calculated one from the Alexandria database"}}, "ground_state": {"method": "r²SCAN+U+rVV10", "program": "dft", "energy_above_hull_meV_per_atom": 2, "magnetic_order": "antiferromagnetic"}, "notes_on_the_results": {"notes": ["Where the edges lie is less sure than the gap, since other valleys may come close.", "In HSE06, by the DFT code, at the same positions and without spin–orbit coupling, the layer's gap is 4.51 eV. The crystal's gap in HSE06 is 4.41 eV.", "The cell given is the layer's magnetic one, with 2 times the area of its chemical cell.", "Its electrons with a Hubbard U keep the orbitals that they fill in the crystal.", "The remaining notes are on the crystal's structure and ground state.", "The crystal's relaxation began in space group C2/m with 12 atoms in the primitive cell, and ended within 0.03 Å of the higher symmetry of space group R-3m.", "The spins lie 7.2 Å or more apart and hardly couple, so they would be paramagnetic at all but the lowest temperatures."]}, "run_times": {"this_property": ["r²SCAN+U+rVV10 single point, 9 runs (24 atoms, spin-polarised): from 12 s to 52 s (both of those: 40 k-points) on 16 vCPUs (Intel Xeon), summing to 4.4 min.", "r²SCAN+U+rVV10 relaxation in a fixed cell, 4 runs (24 atoms, 8 k-points, spin-polarised, cell with vacuum): from 17 s (3 steps) to 44 s (2 steps) on 16 vCPUs, summing to 2.2 min.", "r²SCAN+U+rVV10 single point with band energies, 2 runs (24 atoms, 8 k-points, spin-polarised, cell with vacuum): 39 s (bands at 15 k-points) and 65 s (bands at 36 k-points) on 16 vCPUs (AMD EPYC).", "HSE06 single point with band energies (24 atoms, 4 k-points, bands at 3 k-points, spin-polarised, cell with vacuum): 1.9 min on 32 vCPUs (AMD EPYC).", "HSE06 single point with band energies (24 atoms, 12 k-points, bands at 4 k-points, spin-polarised): 48 s on 16 vCPUs (AMD EPYC).", "Together these used 3.5 vCPU-hours."]}}